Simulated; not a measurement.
{"material": "amorphous Zn₅₇Sn₁₉Ga₁₂In₁₂ oxide", "family": "amorphous oxide semiconductors", "design": {"base": "Zn", "second": "In", "second_percent": 12, "third": "Ga", "third_percent": 12, "fourth": "Sn", "fourth_percent": 19}, "nominal_atomic_percent": {"Ga": 5.19, "In": 5.19, "O": 56.71, "Sn": 8.23, "Zn": 24.68}, "method": "One cell of this glass, which learned potentials quenched from the melt and DFT then relaxed. One cell's values scatter about the glass's. Springs kept the hot anions from pairing. So fast a quench leaves more disorder than a real glass has, and the composition may really crystallise or unmix. VASP then calculated the cells in r²SCAN+rVV10 at one k-point, without spin. A cell counts as relaxed if no force is over 0.15 eV/Å. A learned potential proposes how the ions follow a strain or a field, and directions in which it slides are pinned. That can leave one cell's modulus a fifth too high. The moduli are Voigt's averages, an upper bound. Neighbours are counted within 1.32 times the cation's usual distance to its three nearest anions, and their means are over the cations. The mean bond length averages each kind of bond's median. The formation energy is from the elements' crystals and molecules, whose runs had their own cutoff and k-meshes, with no correction. The electrons' responses are plain r²SCAN's. The spectrum is of independent electrons on a finer mesh, with the empty bands raised by HSE06's shift. Tauc's line is fitted where α is 30,000 to 200,000 per cm, and no gap is given where it ends well below the cells' lowest transitions. The index is at 633 nm, from ε∞ in a finite field, with that spectrum's dispersion.", "check_against_measurements": {"summary": "Against measurements on dense films and bulk glasses of oxides and oxynitrides, this method's mean error, and its root-mean-square error in a change, were: density 1% low and 5% (45 cases); Young's modulus 18% low and 21% (29 cases); index 1% high and 3% (34 cases); dielectric constant κ 3% low and 37% (76 cases); Tauc gap 13% low and 23% (31 cases, and 1 with no value). Over amorphous materials of all sorts, they were 1% high and 2% for 50 bond lengths, and 1% high and 13% for 53 coordination numbers. No formation energy or thermal conductivity was compared.", "properties": {"density": {"bar": "met", "least_change_taken_as_resolved": "12%"}, "Young's modulus": {"bar": "missed, with an error in a change of 21% (23% among films), against a bar of 11% and 64% for predicting no change", "least_change_taken_as_resolved": "26%"}, "refractive index": {"bar": "missed, with an error in a change of 4.1% among films, against a bar of 3.5% and 19% for predicting no change", "least_change_taken_as_resolved": "7%"}, "dielectric constant κ": {"bar": "missed, with an error in a change of 37% (45% among films), against a bar of 15% and 90% for predicting no change", "least_change_taken_as_resolved": "57%"}, "mean bond length": {"bar": "missed, with an error in a change of 2.7% among films, against a bar of 2% and 22% for predicting no change", "least_change_taken_as_resolved": "4%"}, "mean coordination number": {"bar": "missed, with an error in a change of 13% (15% among films), against a bar of 10% and 69% for predicting no change", "least_change_taken_as_resolved": "17%"}}}, "atoms_in_the_cell": {"Ga": 5, "In": 5, "O": 55, "Sn": 8, "Zn": 24}, "density_g_per_cm3": 6.013, "youngs_modulus_gpa": 120.328, "mean_coordination": 4.762, "mean_bond_length_angstrom": 2.02, "formation_energy_ev_per_atom": -1.707, "bulk_modulus_gpa": 115.97, "shear_modulus_gpa": 45.336, "failures": [], "structure_from_the_learned_potential": {"cubic_cell_side_angstrom": 10.638, "positions_angstrom": {"Ga": [[6.243, 3.51, 3.788], [2.89, 3.586, 9.09], [0.936, 1.46, 9.912], [3.707, 10.588, 10.162], [7.745, 10.404, 8.1]], "In": [[1.337, 6.944, 2.065], [8.655, 3.068, 8.906], [3.056, 0.799, 7.464], [8.61, 0.256, 0.471], [3.982, 3.83, 5.973]], "O": [[6.772, 5.858, 7.49], [1.738, 2.138, 8.314], [6.917, 1.519, 0.382], [4.132, 1.507, 9.221], [4.451, 3.885, 7.964], [4.128, 7.912, 5.614], [9.785, 1.88, 10.235], [9.721, 0.686, 2.134], [1.757, 0.016, 3.854], [10.252, 6.604, 3.467], [2.802, 5.352, 2.694], [1.785, 3.111, 10.571], [1.441, 10.393, 6.476], [0.698, 5.596, 0.685], [7.635, 9.274, 1.722], [1.593, 2.892, 2.733], [6.748, 9.033, 7.246], [1.042, 7.703, 8.989], [9.925, 1.93, 4.406], [9.393, 5.165, 9.303], [4.071, 2.225, 1.785], [3.903, 4.667, 10.374], [5.274, 5.088, 4.748], [10.569, 8.575, 1.616], [9.259, 10.079, 6.993], [0.435, 10.299, 9.234], [4.435, 10.455, 3.058], [8.039, 9.531, 9.671], [7.641, 7.337, 4.539], [1.814, 4.91, 8.131], [5.283, 2.499, 5.104], [6.733, 1.684, 3.199], [6.79, 3.897, 9.716], [7.235, 10.46, 4.982], [7.304, 1.509, 8.136], [2.12, 0.35, 0.484], [2.648, 8.146, 0.722], [6.088, 6.794, 10.378], [7.784, 4.287, 4.604], [0.058, 4.67, 5.353], [2.742, 5.444, 5.361], [5.133, 7.289, 2.671], [2.215, 2.649, 5.744], [5.062, 9.854, 0.494], [9.455, 7.472, 6.859], [4.083, 10.575, 5.872], [8.171, 6.342, 1.772], [3.537, 9.55, 8.584], [9.494, 9.276, 4.183], [1.369, 7.859, 6.2], [4.12, 6.821, 8.257], [9.024, 3.753, 1.818], [9.733, 2.89, 7.232], [5.998, 4.278, 2.143], [2.535, 7.966, 3.52]], "Sn": [[5.488, 0.592, 4.553], [5.47, 5.393, 9.053], [2.607, 9.222, 5.12], [2.958, 3.823, 1.388], [0.278, 9.042, 7.632], [8.783, 7.99, 2.738], [3.964, 6.5, 4.06], [8.176, 8.828, 5.756]], "Zn": [[3.071, 7.742, 9.564], [9.152, 3.315, 5.518], [0.685, 5.796, 9.424], [5.917, 2.102, 9.329], [1.553, 4.11, 4.261], [0.251, 9.997, 2.91], [0.845, 3.598, 7.018], [6.182, 6.109, 1.579], [10.371, 2.505, 2.374], [8.485, 0.747, 3.755], [6.886, 5.847, 5.559], [0.859, 1.253, 5.23], [8.516, 6.3, 8.08], [2.712, 1.017, 2.435], [9.424, 5.289, 0.634], [5.573, 0.908, 1.631], [8.961, 5.094, 3.274], [7.237, 3.304, 1.062], [2.557, 6.443, 7.058], [1.0, 9.164, 0.055], [4.921, 8.474, 7.357], [4.151, 8.762, 1.937], [6.646, 8.625, 0.091], [0.008, 6.598, 5.406]]}}, "structure_relaxed_by_dft": {"cubic_cell_side_angstrom": 10.607, "positions_angstrom": {"Ga": [[6.221, 3.5, 3.772], [2.886, 3.571, 9.077], [0.923, 1.467, 9.908], [3.677, 10.562, 10.12], [7.722, 10.384, 8.069]], "In": [[1.326, 6.914, 2.059], [8.616, 3.069, 8.873], [3.039, 0.844, 7.402], [8.62, 0.245, 0.455], [3.975, 3.821, 5.958]], "O": [[6.751, 5.825, 7.461], [1.711, 2.137, 8.309], [6.916, 1.495, 0.365], [4.1, 1.523, 9.186], [4.448, 3.875, 7.941], [4.118, 7.881, 5.596], [9.744, 1.908, 10.22], [9.728, 0.683, 2.113], [1.76, 0.017, 3.854], [10.227, 6.577, 3.465], [2.803, 5.342, 2.678], [1.801, 3.105, 10.576], [1.435, 10.367, 6.461], [0.662, 5.585, 0.683], [7.609, 9.268, 1.722], [1.616, 2.88, 2.738], [6.73, 8.999, 7.22], [1.026, 7.69, 8.974], [9.899, 1.94, 4.38], [9.358, 5.15, 9.259], [4.095, 2.189, 1.79], [3.912, 4.665, 10.352], [5.254, 5.073, 4.727], [10.52, 8.541, 1.61], [9.242, 10.07, 6.964], [0.391, 10.281, 9.231], [4.425, 10.397, 3.057], [8.032, 9.489, 9.633], [7.606, 7.331, 4.513], [1.814, 4.896, 8.107], [5.257, 2.482, 5.085], [6.731, 1.677, 3.179], [6.769, 3.891, 9.695], [7.229, 10.441, 4.975], [7.261, 1.52, 8.089], [2.101, 0.345, 0.502], [2.631, 8.1, 0.721], [6.083, 6.779, 10.336], [7.756, 4.277, 4.589], [0.056, 4.649, 5.359], [2.72, 5.417, 5.338], [5.127, 7.273, 2.668], [2.242, 2.592, 5.766], [5.042, 9.817, 0.474], [9.428, 7.46, 6.836], [4.093, 10.531, 5.862], [8.135, 6.324, 1.765], [3.491, 9.531, 8.536], [9.479, 9.251, 4.17], [1.369, 7.841, 6.19], [4.113, 6.804, 8.231], [8.984, 3.742, 1.818], [9.703, 2.848, 7.213], [5.932, 4.258, 2.12], [2.517, 7.942, 3.507]], "Sn": [[5.481, 0.585, 4.537], [5.456, 5.38, 9.024], [2.605, 9.196, 5.107], [3.011, 3.802, 1.402], [0.281, 9.035, 7.62], [8.749, 7.968, 2.728], [3.948, 6.483, 4.046], [8.164, 8.811, 5.733]], "Zn": [[3.053, 7.719, 9.528], [9.108, 3.301, 5.511], [0.676, 5.779, 9.393], [5.887, 2.101, 9.313], [1.534, 4.099, 4.249], [0.272, 9.96, 2.898], [0.839, 3.576, 7.009], [6.155, 6.087, 1.567], [10.356, 2.51, 2.344], [8.477, 0.748, 3.726], [6.864, 5.841, 5.536], [0.837, 1.243, 5.217], [8.476, 6.31, 8.063], [2.709, 1.005, 2.439], [9.362, 5.277, 0.615], [5.585, 0.856, 1.619], [8.952, 5.073, 3.27], [7.205, 3.275, 1.067], [2.555, 6.425, 7.034], [0.979, 9.123, 0.057], [4.902, 8.468, 7.34], [4.125, 8.729, 1.921], [6.633, 8.598, 0.086], [0.017, 6.576, 5.401]]}}, "run_times": ["melt and quench on the learned potential PET-MAD-S 1.6 (with VASP's single points, to correct its pressure), 6 runs (97 atoms): 2,633 to 7,904 s each on 16 vCPUs (AMD EPYC).", "r²SCAN+rVV10 relaxation in VASP, 6 runs (97 atoms): 1,095 to 5,827 s each on 16 vCPUs (AMD EPYC).", "r²SCAN response to a field in VASP, 4 runs (97 atoms): 2,066 to 3,424 s each on 16 vCPUs (AMD EPYC, Intel Xeon).", "r²SCAN+rVV10 force constants in VASP, 4 runs (97 atoms): 1,429 to 3,803 s each on 16 vCPUs (AMD EPYC, Intel Xeon).", "r²SCAN+rVV10 elastic constants in VASP, with no result: 4,606 s on 16 vCPUs (Intel Xeon).", "HSE06 levels in VASP, 4 runs (97 atoms): 305 to 437 s each on 16 vCPUs (AMD EPYC).", "r²SCAN optical spectrum in VASP, 4 runs (97 atoms): 1,420 to 2,931 s each on 16 vCPUs (AMD EPYC).", "r²SCAN+rVV10 elastic constants in VASP, 5 runs (97 atoms): 2,414 to 4,445 s each on 16 vCPUs (AMD EPYC)."]}